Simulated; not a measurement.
{"formula": "Mg3Pd4Ag", "space_group": "R-3m", "property": "orbital make-up of the electronic states", "method": {"name": "r²SCAN, with Löwdin's projections of the states", "program": "our DFT code", "known_error": "In our tests on 61 crystals, our DFT code and VASP agreed within 0.05 eV on a centre and 1 point on a share nine times in ten, but another choice of orbitals often changes a share by 10 to 60% of itself, and typically moves a centre by 0.1 eV, or by 0.3 for an early metal's d and 0.7 for a metal's p."}, "notes": ["Our DFT code projects the states on free atoms' orbitals, made orthogonal by Löwdin's method, and our own script averages over energy, so counts and shares are approximate.", "A shell's centre is the mean energy of the middle 80% of its filled states, over all its element's atoms, and its marks are the means around their 10% and 90% points. Its count includes its share of the bonds, so a formally empty shell has one too.", "Energies are from the Fermi level, and states are counted down to −12 eV. A shell may have gaps between its marks, so its centre is a mean and needn't be a level. Weight in a distant band can pull a mark far out, and the centre too.", "Densities of states are of both spins, and are converged to about 5%, except beside narrow peaks and in dips. Those at the Fermi level are averaged over about 0.1 eV, so beside a steep edge they take in its tail."], "caution": "Some of these results are doubtful; see the notes after them.", "values": {"filled_shells": {"Pd 4d": {"electrons_per_atom": 9.6, "centre_eV": -3.05, "lower_mark_eV": -4.7, "upper_mark_eV": -1.9}, "Ag 4d": {"electrons_per_atom": 9.9, "centre_eV": -4.8, "lower_mark_eV": -5.6, "upper_mark_eV": -2.4}}, "states_at_the_fermi_level_per_eV_per_atom": 0.38, "mean_states_per_eV_per_atom_in_ranges_from_the_fermi_level": {"−1.5 to 0 eV": 0.27, "−0.3 to 0 eV": 0.27, "0 to 0.3 eV": 0.38, "0 to 1.5 eV": 0.32}, "shares_at_the_fermi_level_percent": {"Pd 4d": 31, "Ag 4d": 1, "the rest": 68}, "states_at_the_fermi_level_per_eV_per_atom_of_its_element": {"Pd 4d": 0.23, "Ag 4d": 0.045}}, "structure": {"cell": {"a": 4.46, "c": 21.892}, "sites": [["Mg", "3a", 0, 0, 0], ["Mg", "6c", 0, 0, 0.2471], ["Pd", "6c", 0, 0, 0.1215], ["Pd", "6c", 0, 0, 0.3726], ["Ag", "3b", 0, 0, 0.5]], "relaxed_in": "r²SCAN", "starting_structure": "a calculated one from the Alexandria database"}, "ground_state": {"method": "r²SCAN", "program": "our DFT code", "energy_above_hull_meV_per_atom": 5, "magnetic_order": "none"}, "notes_on_the_results": {"notes": ["Within 1.5 eV of the Fermi level the density of states, per eV and atom and averaged over about 0.1 eV, is highest (0.73) at the lower end of that range. Within 1.5 eV of the Fermi level it is lowest (0.18) at −0.35 eV.", "The rest of the states lies in shells that aren't named, such as most elements' outer s, or in no orbital, as between the atoms. At the Fermi level it is so large that the named shells are a poor description. Most metals' empty p shells aren't projected on, so their neighbours' counts and shares take in part of that weight."]}, "run_times": {"this_property": ["Our DFT code, r²SCAN single point with density of states (8 atoms, 9×9×9 k-mesh, 17×17×17 k-mesh for the density of states): 20 s on 16 vCPUs (AMD EPYC)."]}}